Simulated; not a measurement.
{"material": "amorphous Ge₃₁Si₉Te₄₃S₁₇", "nominal_atomic_percent": {"Ge": 31.0, "S": 17.0, "Si": 9.0, "Te": 43.0}, "how_its_cells_were_made": "A learned potential (a NEP) cooled 6 melts of about 100 atoms (starting temperature 1200 K) at 0.7 K/ps, under 0.3 GPa, and another, PET-MAD, annealed them. VASP, in r²SCAN+rVV10 without spin, then relaxed each glass's atoms and volume at 0 K. The melts were cooled under a load, which was chosen to bring six trial glasses near their measured densities. So fast a quench leaves more disorder than a real glass has, and the composition may really crystallise or unmix.", "cell": "Number 5 of 6. One cell's values scatter about the glass's.", "atoms_in_the_cell": {"Ge": 31, "S": 17, "Si": 9, "Te": 43}, "structure": {"method": "A learned potential's quench, last relaxed in r²SCAN+rVV10 by our DFT code.", "cubic_cell_side_angstrom": 14.472, "positions_angstrom": {"Ge": [[14.44, 3.77, 13.5], [10.3, 11.02, 9.89], [5.1, 9.61, 4.74], [14.03, 6.87, 5.29], [13.57, 12.77, 5.27], [8.57, 10.23, 3.09], [3.9, 14.15, 1.95], [3.85, 12.2, 12.3], [6.76, 5.99, 1.96], [8.58, 2.87, 0.22], [7.9, 10.81, 6.74], [13.56, 1.56, 12.88], [0.4, 14.05, 13.52], [6.58, 11.06, 10.32], [7.67, 6.36, 12.8], [14.23, 0.41, 8.24], [5.44, 9.43, 0.12], [14.45, 12.85, 1.28], [10.61, 0.26, 9.79], [10.12, 14.44, 12.32], [6.62, 14.01, 0.52], [5.62, 13.48, 4.01], [2.62, 6.37, 12.72], [4.84, 6.35, 9.81], [3.96, 2.91, 3.78], [11.05, 4.44, 3.92], [3.51, 7.53, 5.17], [8.37, 8.23, 8.95], [10.0, 3.37, 7.55], [2.84, 9.5, 10.14], [7.54, 2.18, 4.73]], "S": [[2.74, 1.11, 6.59], [0.81, 10.25, 9.19], [5.25, 4.19, 10.82], [11.69, 7.28, 0.22], [8.61, 13.42, 1.62], [13.89, 7.58, 7.43], [4.84, 1.01, 9.39], [9.13, 11.95, 4.69], [9.75, 5.1, 2.03], [2.91, 8.34, 7.29], [4.77, 4.04, 7.4], [9.22, 0.77, 4.5], [2.21, 2.9, 9.51], [6.15, 1.11, 6.15], [4.47, 12.11, 10.15], [13.04, 10.61, 4.76], [1.61, 13.83, 9.33]], "Si": [[8.1, 13.56, 3.7], [12.35, 11.08, 13.01], [2.79, 0.98, 8.77], [0.93, 9.11, 7.44], [4.34, 3.1, 9.33], [4.39, 2.38, 6.13], [11.26, 5.19, 0.53], [0.55, 10.25, 5.45], [13.24, 7.3, 13.21]], "Te": [[2.76, 4.91, 2.59], [8.24, 12.72, 9.14], [2.05, 1.34, 3.01], [12.84, 1.82, 10.33], [8.63, 2.09, 9.31], [8.67, 9.3, 11.32], [12.51, 9.01, 11.52], [9.92, 11.91, 13.1], [8.2, 5.69, 9.34], [6.22, 2.47, 2.52], [2.32, 10.21, 12.8], [6.35, 4.43, 14.19], [1.67, 12.47, 5.54], [13.69, 4.04, 7.6], [2.36, 11.92, 1.79], [12.51, 12.85, 7.68], [1.26, 8.39, 3.83], [2.09, 6.66, 10.18], [13.42, 5.34, 11.66], [7.67, 0.92, 12.83], [6.3, 11.77, 13.27], [5.05, 7.49, 12.31], [0.77, 4.56, 5.33], [13.82, 12.59, 11.65], [4.27, 7.16, 1.94], [7.5, 8.45, 4.98], [13.06, 14.22, 3.13], [6.01, 9.23, 8.42], [13.38, 4.09, 1.41], [11.68, 7.04, 4.24], [0.95, 7.54, 14.46], [10.95, 5.55, 8.53], [8.57, 4.44, 5.54], [11.52, 0.9, 14.33], [2.95, 0.1, 13.09], [10.1, 4.29, 12.94], [13.02, 10.69, 0.92], [5.22, 11.92, 6.16], [7.84, 8.12, 0.52], [10.32, 9.33, 7.64], [12.05, 2.09, 6.58], [5.9, 10.99, 2.58], [2.55, 3.81, 13.34]]}}, "density": {"method": "The volume that VASP's r²SCAN+rVV10 gave after the learned potential's quench.", "known_error": "It was about 4% under the measured density in 32 chalcogenide glasses and films.", "g_per_cm3": 4.68}, "thermal_conductivity": {"method": "Calculated by the harmonic theory of Allen and Feldman, in r²SCAN+rVV10 without spin, by our plane-wave PAW DFT code. That relaxed the cell's atoms again at its volume, to 0.003 eV/Å, and found its force constants by perturbation theory, at 300 eV and Γ. They were interpolated to 4×4×4 wavevectors. The long-ranged forces of the Born charges are left out in this cell, where the filled and empty levels at that k-point, which may be a defect's, lie within 0.5 eV, and the levels there are smeared by 0.05 eV. A mode's diffusivity sums its couplings to the others by the heat flux, and we gave that sum's delta function a Gaussian's standard deviation of 0.41 meV, which is four spacings of the lower half of the modes. The modes have Bose–Einstein statistics, and the structure is frozen at every temperature. Anharmonicity, the long free paths of sound waves, any electrons' heat and a film's interfaces are left out.", "known_error": "It usually reads low, and it failed its check on changes. For about 35 chalcogenide glasses and films at room temperature, it gave a median of about 0.75 of the measured value, and 0.6 to 1.15 for eight in ten. Most bulk selenides read about 0.7, as did Ge₂Sb₂Te₅, the best-measured film, while one laboratory's films and two Te-rich glasses mostly read high. It followed the changes among bulk Ge–Ga–Se glasses, but among like tellurides it did worse than assuming none. Other temperatures are unchecked, and many such glasses soften or crystallise below 600 K.", "at_300_k_w_per_m_k": 0.143, "along_x_y_and_z_at_300_k_w_per_m_k": [0.136, 0.152, 0.14], "by_temperature_w_per_m_k": {"100 K": 0.132, "150 K": 0.138, "200 K": 0.141, "250 K": 0.142, "300 K": 0.143, "400 K": 0.143, "500 K": 0.144, "600 K": 0.144}}, "run_times": ["r²SCAN+rVV10 relaxation, perturbation theory and Allen–Feldman sums in our DFT code (100 atoms): 815 s on 16 vCPUs (AMD EPYC)."]}